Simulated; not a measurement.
{"formula": "Zr2ON2", "space_group": "Cm", "property": "relaxed structure and formation energy", "method": {"name": "r²SCAN", "program": "dft", "known_error": "On compounds other than oxides and halides in our tests, it missed measured formation enthalpies by 0.06 eV per atom and volumes by 1.6% on average. Its competing phases and elements may have used any of our builds. Put on one zero, their energies agreed within 0.13 meV per atom in nine of ten, but about one magnetic run in fifty ended in another state."}, "notes": ["A learned potential took the relaxation's first steps, and DFT finished it. No distortion of lower symmetry was looked for, except any that an order of spins or orbitals brings, so the crystal may be unstable against one.", "The hull is built from a list of measured and predicted phases of these elements, in the same method. Most of those were relaxed by a learned potential and then loosely by DFT, which in a few left the potential's cell as it was.", "In our tests the cohesive energies of 22 transition metals missed by 0.4 eV per atom on average, and a compound carries its elements' errors in proportion.", "A label such as Zr1 counts that element's sites, in the structure's order.", "The formation energy is relative to ω-Zr (lower in r²SCAN than its usual form), O₂ molecules and N₂ molecules.", "The gap in r²SCAN is typically 20 to 30% too narrow, by our tests."], "structure": {"cell": {"a": 13.577, "b": 3.317, "c": 12.714, "beta": 122.11}, "sites": [["Zr", "2a", 0, 0, 0], ["Zr", "2a", 0.0042, 0, 0.5149], ["Zr", "2a", 0.2379, 0, 0.2561], ["Zr", "2a", 0.2584, 0, 0.7978], ["Zr", "2a", 0.4944, 0, 0.7428], ["Zr", "2a", 0.5105, 0, 0.2874], ["Zr", "2a", 0.7401, 0, 0.5386], ["Zr", "2a", 0.7506, 0, 0.0359], ["O", "2a", 0.0219, 0, 0.1835], ["O", "2a", 0.1311, 0, 0.8794], ["O", "2a", 0.2993, 0, 0.6575], ["O", "2a", 0.7224, 0, 0.3628], ["N", "2a", 0.107, 0, 0.4318], ["N", "2a", 0.3291, 0, 0.1483], ["N", "2a", 0.4193, 0, 0.3919], ["N", "2a", 0.4541, 0, 0.8825], ["N", "2a", 0.6262, 0, 0.6589], ["N", "2a", 0.6481, 0, 0.1181], ["N", "2a", 0.8193, 0, 0.9205], ["N", "2a", 0.9265, 0, 0.6248]], "relaxed_in": "r²SCAN", "before_relaxation": {"source": "a calculated one from the Alexandria database", "space_group": "Cm", "cell": {"a": 13.737, "b": 3.342, "c": 12.838, "beta": 122.2}, "sites": [["Zr", "2a", 0, 0, 0], ["Zr", "2a", 0.0062, 0, 0.5155], ["Zr", "2a", 0.2388, 0, 0.2551], ["Zr", "2a", 0.2586, 0, 0.7975], ["Zr", "2a", 0.4948, 0, 0.7419], ["Zr", "2a", 0.5109, 0, 0.2877], ["Zr", "2a", 0.7408, 0, 0.5373], ["Zr", "2a", 0.7503, 0, 0.0351], ["O", "2a", 0.0218, 0, 0.1829], ["O", "2a", 0.1316, 0, 0.8778], ["O", "2a", 0.3002, 0, 0.6576], ["O", "2a", 0.7228, 0, 0.3619], ["N", "2a", 0.108, 0, 0.4314], ["N", "2a", 0.3294, 0, 0.1479], ["N", "2a", 0.4202, 0, 0.3914], ["N", "2a", 0.4549, 0, 0.8823], ["N", "2a", 0.6265, 0, 0.6588], ["N", "2a", 0.6485, 0, 0.1177], ["N", "2a", 0.8198, 0, 0.9204], ["N", "2a", 0.9267, 0, 0.6234]]}}, "values": {"formation_energy_eV_per_atom": -2.334, "energy_above_hull_meV_per_atom": 71, "cohesive_energy_eV_per_atom": 7.09, "band_gap_eV": 1.98, "gap_is_direct": false, "least_direct_gap_eV": 2.25, "density_g_per_cm3": 6.2, "volume_Å3_per_atom": 12.12, "magnetic_order": "none", "dimensions_of_bonding": 3, "is_polar": true, "nearest_neighbours_Å": {"Zr–N": 2.08, "Zr–O": 2.09}, "neighbours": {"Zr1": "5 N (2 at 2.09, 1 at 2.10 and 2 at 2.42 Å) and 2 O at 2.19 and 2.90 Å", "Zr2": "6 N (4 at 2.15 and 2 at 2.37 Å) [ZrN₆ octahedron, uneven bonds, angles 83 to 102°]", "Zr3 and Zr6": "4 N at 2.13 to 2.30 Å and 3 O (2 at 2.18 to 2.22 and 1 at 2.50 to 2.56 Å)", "Zr4": "5 N (2 at 2.12, 1 at 2.28 and 2 at 2.39 Å) and 2 O at 2.13 and 2.44 Å", "Zr5": "4 N (2 at 2.09, 1 at 2.12 and 1 at 2.52 Å) and 3 O (1 at 2.27 and 2 at 2.41 Å)", "Zr7": "3 O (2 at 2.09 and 1 at 2.12 Å) and 4 N (1 at 2.16, 2 at 2.29 and 1 at 2.69 Å)", "Zr8": "4 N (2 at 2.08, 1 at 2.11 and 1 at 2.14 Å) and 2 O at 2.43 Å [ZrN₄O₂ octahedron, uneven bonds, angles 77 to 106°; 1 more O at 3.12 Å]", "O1 and O4": "4 Zr (3 at 2.12 to 2.22 and 1 at 2.50 to 2.56 Å)", "O2": "6 Zr (5 at 2.41 to 2.44 and 1 at 2.90 Å)", "O3": "4 Zr (2 at 2.09, 1 at 2.13 and 1 at 2.27 Å)", "N1": "5 Zr (1 at 2.15, 2 at 2.29 and 2 at 2.30 Å)", "N2, N3 and N4": "4 Zr at 2.08 to 2.28 Å", "N5": "6 Zr at 2.37 to 2.69 Å", "N6": "5 Zr (1 at 2.14, 2 at 2.24 and 2 at 2.42 Å)", "N7 and N8": "4 Zr at 2.09 to 2.16 Å"}, "shortest_distances_of_other_pairs_Å": {"Zr–Zr": 3.06}, "lowest_mixture_of_other_formulas": [{"formula": "Zr3O3N2", "space_group": "Cm", "share_of_atoms": 0.533, "formation_energy_eV_per_atom": -2.903, "structure_is_from": "the Materials Project"}, {"formula": "Zr3N4", "space_group": "Pnma", "share_of_atoms": 0.467, "formation_energy_eV_per_atom": -1.806, "structure_is_from": "the Materials Project"}], "energy_above_that_mixture_meV_per_atom": 57}, "notes_on_the_results": {"notes": ["Through its 0 to 3 O and 4 to 6 N, each Zr shares a face with 0 to 1 Zr, edges with 7 to 12 Zr, and corners with 3 to 6 Zr.", "The crystal lies 71 meV per atom above another structure of this formula, one from the Materials Project in space group P1. That structure has a formation energy of −2.404 eV per atom and 13.1 Å³ per atom, and is listed with 40 atoms in its primitive cell. On its own mesh of k-points, that structure's gap is 2.1 eV in r²SCAN.", "No moments survive from a start with parallel spins.", "The band gap is indirect, from the zone-boundary point k = (0, 0, 0.5) to the zone-boundary point k = (1, 0, 0). The least direct gap lies at a point near k = (0.4, 0, −0.42). Here k is in the reciprocal axes of the conventional cell."]}, "run_times": {"relaxation_and_ground_state": ["The learned potential PET-MAD, first guess at the structure, which DFT may not use (20 atoms): 20 s on 4 vCPUs (AMD EPYC).", "r²SCAN single point (20 atoms, 48 k-points, spin-polarised): 41 s on 4 vCPUs (Intel Xeon).", "r²SCAN single point (20 atoms, 225 k-points): 19 s on 16 vCPUs (Intel Xeon).", "r²SCAN relaxation (20 atoms, 48 k-points, 7 steps): 14 s on 16 vCPUs (Intel Xeon).", "r²SCAN single point with band energies, 2 runs (20 atoms, 48 k-points): 14 s (bands at 39 k-points) and 24 s (bands at 100 k-points) on 16 vCPUs (Intel Xeon).", "Together these used 23 vCPU-minutes."]}}